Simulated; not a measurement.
{"formula": "Sr3Ni2Cu2P4", "space_group": "P-3m1", "property": "plasma frequency and Fermi velocity", "method": {"name": "r²SCAN", "program": "The DFT code and BoltzTraP2 26.3.1", "known_error": "In our tests on 28 metals, its plasma frequencies missed the measured ones by 13% in the median and were mostly too high, most of all in the magnets Fe and FeSn, at 1.7 and 2.6 times the measured."}, "notes": ["BoltzTraP2 interpolated the bands from 1990 irreducible k-points. The sums over the Fermi surface are at 300 K, without spin–orbit coupling. The plasma frequency is Drude's, unscreened. All electrons are taken to have one mean free path λ, which isn't calculated. Correlations that make electrons heavier are left out."], "caution": "Some of these results are doubtful; see the notes after them.", "structure": {"cell": {"a": 3.963, "c": 15.524}, "sites": [["Sr", "1a", 0, 0, 0], ["Sr", "2c", 0, 0, 0.285], ["Ni", "2d", "1/3", "2/3", 0.4479], ["Cu", "2d", "1/3", "2/3", 0.8572], ["P", "2d", "1/3", "2/3", 0.1404], ["P", "2d", "1/3", "2/3", 0.5866]], "relaxed_in": "r²SCAN", "starting_structure": "a calculated one from the Alexandria database"}, "values": {"plasma_frequency_eV": 3.14, "rms_fermi_velocity_1e5_m_per_s": 4.79, "resistivity_times_mean_free_path_1e-16_ohm_m2": 25.5, "lowest_plasma_frequency_eV": 0.17, "highest_plasma_frequency_eV": 3.84, "resistivity_times_mean_free_path_along_best_axis_1e-16_ohm_m2": 17.0, "resistivity_times_mean_free_path_along_worst_axis_1e-16_ohm_m2": null}, "ground_state": {"method": "r²SCAN", "program": "dft", "energy_above_hull_meV_per_atom": 59, "magnetic_order": "none"}, "notes_on_the_results": {"notes": ["The plasma frequency is 3.84 eV in the ab plane and 0.17 along c, with a root mean square of 3.14. On their own k-mesh, these sums have 0.32 states per eV and atom at the Fermi level.", "The resistivity times λ is 17.0 × 10⁻¹⁶ Ω m² in the ab plane and 8700 along c, with a harmonic mean of 25.5. A product of over 999 isn't given as a value, since it is only rough, and the k-mesh's noise can make it far too low.", "A plasma frequency under 0.2 eV may be mostly the k-mesh's noise."]}, "run_times": {"this_property": ["r²SCAN single point with band energies (11 atoms, 300 k-points, bands at 48 k-points): 28 s on 4 vCPUs (AMD EPYC).", "r²SCAN single point with band energies, 9 runs (11 atoms, 300 k-points): from 12 s (bands at 147 k-points) to 25 s (bands at 995 k-points) on 16 vCPUs (AMD EPYC), summing to 2.6 min.", "BoltzTraP2, band interpolation and Boltzmann transport, 5 runs (11 atoms, 9 bands): from 4 s (48 irreducible k-points) to 22 s (1,990 irreducible k-points) on 4 vCPUs (AMD EPYC), summing to 41 s.", "Together these used 46 vCPU-minutes."]}}